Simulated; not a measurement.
{"material": "A free film of polar orthorhombic (Pca2₁) HfO2 with (101) faces, 12 layers of cations thick, in a 1×2 cell, at its crystal's own lattice, with 1 × (O²⁻ added on the polarisation's positive face and O²⁻ taken off on its negative one) in the cell", "series": ["A free film of polar orthorhombic (Pca2₁) HfO2 with (101) faces, in a 1×2 cell, at its crystal's own lattice, with 1 × (O²⁻ added on the polarisation's positive face and O²⁻ taken off on its negative one) in the cell. What changes is the thickness.", "A free film of a compound in the phase polar orthorhombic (Pca2₁) with (101) faces, 12 layers of cations thick, in a 1×2 cell, at its crystal's own lattice, with 1 × (O²⁻ added on the polarisation's positive face and O²⁻ taken off on its negative one) in the cell. What changes is the compound."], "method": "Plane-wave PAW DFT in VASP 6.6.1, with static nuclei and a 600 eV cutoff, on a neutral periodic film of Hf48O96 with 14 Å of vacuum and a dipole correction. It was cut from the crystal's r²SCAN+rVV10 structure (indexed on a cell of 5.225, 5.015 and 5.038 Å at 90.0°, 90.0° and 90.0°), with a face of 5.015 × 14.516 Å at 90.0°. Energies are on a 2×1 k-mesh that is shifted off Γ. Levels are on a 2×1 one with Γ, which can miss a band's edge, and so are HSE06's energies, as differences from r²SCAN+rVV10's. One-shot HSE06 is HSE06's energy and levels on r²SCAN+rVV10's orbitals, without self-consistency. There is no vibrational energy, substrate or electrode. The learned potential PET-MAD, with an electrostatic term of ours, relaxed 738 arrangements of a face on 1 cut of the crystal, with the inside held, and then 30 whole films. It also relaxed 8 starts made from the forms that like films take at another thickness or strain, in a smaller cell or in a like compound. With steps from PET-MAD, r²SCAN+rVV10 relaxed 6 structures, and this is the lowest that keeps the phase. The others ended +0.01, +0.06, +0.06, +0.06 and +0.07 eV from it. No larger cell was searched, and no other phase unless this film or a like one fell into it. Its cations were cut only as they can be in the face's smallest cell. Every atom was free, with no symmetry. The other functionals' values are single points on that structure and on its crystal's. By our own marks, a film keeps its phase if at most a twentieth of its middle layers' bonds break, as few are new, and as vectors they lie within 0.35 Å of the crystal's on average. A bond that moves by over 1.2 Å counts as broken.", "known_errors": ["We have no measured energy for this sort of ending.", "The crystals' ionisation energies in HSE06, one-shot or self-consistent, against 9 from photoemission on oxides and GaN: 7% off on average (our mark is 10%), and 3 are too large in size; the changes between them are 71% off (mark 50%), and 24 of 27 go the right way. This missed our marks.", "A search with twice the effort, from another seed, found a lower form, by over 0.02 J/m², in 3 of 34 films with an ending or moved ions that keep their phase. The largest gain was 0.09 J/m², or 8% of their mean surface energy.", "The records give the forms so found, but a film with no such start may have missed as much.", "In PBEsol, Quantum ESPRESSO's energies for each area differ from VASP's by 1.1% on average, in 82 of our bare films.", "On average over the 348 of our bare HfO2 films that had both, one-shot HSE06 differs from self-consistent HSE06 by 0.3% in the energy for each area, +0.05 eV (+0.6%) in the ionisation energy and +0.13 eV (+2.5%) in the gap.", "Another code, our DFT code, with its own PAW files, puts the polar, antipolar and tetragonal crystals' r²SCAN+rVV10 energies over the monoclinic's within 2.1 meV per cation of VASP's, and within 3.5%."], "doubts": ["Some of these results are doubtful; see the notes after them."], "thickness_at_the_crystal's_density_nm": 2.18, "r²SCAN+rVV10_phase": "Of the 162 bonds that its middle has as cut, it has broken 0, and it has made 0 new. As vectors they lie 0.03 Å from the crystal's. The coordination there is 6.8. So it keeps its phase.", "energies": {"about": "The film's energy over that of its crystal, for the area of its two faces, so it's their mean.", "surface_energy_J_per_m2": {"r²SCAN+rVV10": 2.172, "r²SCAN": 1.909, "PBEsol": 1.784, "LDA": 2.028, "one-shot HSE06": 1.762, "spread_as_percent_of_the_main_value": 19}, "the_compound's_usual_phase": "monoclinic (P2₁/c)", "the_film's_energy_over_that_phase's_crystal_meV_per_cation": {"r²SCAN+rVV10": 456.0, "r²SCAN": 423.0, "PBEsol": 397.6, "LDA": 432.6, "one-shot HSE06": 405.4}, "its_own_crystal's_part_of_that_meV_per_cation": {"r²SCAN+rVV10": 44.8, "r²SCAN": 61.7, "PBEsol": 60.0, "LDA": 48.6, "one-shot HSE06": 71.9}, "energy_of_the_change_from_the_bare_film_eV": {"for": "each pair of charges", "r²SCAN+rVV10": -3.147, "r²SCAN": -2.944, "PBEsol": -2.966, "LDA": -3.029, "one-shot HSE06": -2.643, "methods_agree_on_the_sign": "yes"}}, "r²SCAN+rVV10_stress": {"about": "The film's stress beyond its crystal's, as the mean of its two faces. It's positive where a face would shrink, and x is along the cell's first axis.", "surface_stress_N_per_m": {"xx": -1.67, "yy": 4.2, "xy": -0.61}}, "r²SCAN+rVV10_polarisation": {"the_crystal's_bound_charge_by_formal_charges": "1.82 e on each face of the cell (40 μC/cm²), positive on the bottom", "opposite_charge_of_the_moved_ions_e": 2, "cations'_mean_shift_against_the_anions_along_x_y_and_the_normal_A": {"in_the_crystal": [0.0, -0.199, -0.207], "in_the_film's_middle": [0.0, -0.204, -0.223]}, "about_that_shift": "The film's is the crystal's, plus the mean change in each middle cation's offset from the centre of the 8 anions that are its nearest in the unstrained crystal.", "that_shift_in_the_middle_along_the_crystal's_as_percent_of_it": 105}, "levels_eV": {"the_top's_vacuum_over_the_bottom's": {"r²SCAN+rVV10": -0.82, "r²SCAN": -0.83, "PBEsol": -0.74, "LDA": -0.71}, "about_the_edges": "Against the vacuum beside each face. The film's own edges are its last filled and first empty levels, wherever in the film they lie. The crystal's edges are those of the bulk, placed by the mean potential at the middle layers' cations, so they leave out surface states and confinement.", "the_film's_own_edges": {"r²SCAN+rVV10": {"top": {"ionisation_energy": 6.01, "electron_affinity": 2.04}, "bottom": {"ionisation_energy": 6.84, "electron_affinity": 2.87}, "gap": 3.97}, "one-shot HSE06": {"top": {"ionisation_energy": 6.75, "electron_affinity": 1.64}, "bottom": {"ionisation_energy": 7.57, "electron_affinity": 2.47}, "gap": 5.1}}, "the_crystal's_edges": {"r²SCAN+rVV10": {"top": {"ionisation_energy": 6.43, "electron_affinity": 1.51}, "bottom": {"ionisation_energy": 7.26, "electron_affinity": 2.34}, "gap": 4.91}, "one-shot HSE06": {"top": {"ionisation_energy": 7.18, "electron_affinity": 1.03}, "bottom": {"ionisation_energy": 8.01, "electron_affinity": 1.85}, "gap": 6.15}}, "change_in_the_crystal's_ionisation_energy_from_the_bare_film_as_the_faces'_mean": {"r²SCAN+rVV10": 0.1, "one-shot HSE06": 0.1, "methods_agree_on_the_sign": "yes"}}, "r²SCAN+rVV10_structure": {"about": "Coordinations are Hoppe's effective ones, with their weighted bond lengths. An anion's charge is Bader's, with its hydrogens'. A face's anions are those down to 1.2 Å under its outer layer of cations.", "space_group_within_0.05_A": "P1", "its_cut_leaves_two_like_faces": false, "the_crystal": {"coordination": 6.8, "bond_A": 2.131, "bader_charge_e": 2.66, "anions": ["8 O on 3 cations at 2.10 Å, -1.32 e", "8 O on 4 cations at 2.17 Å, -1.34 e"]}, "layers_of_cations_from_the_top": {"coordination": [5.0, 6.3, 6.8, 6.8, 6.8, 6.8, 6.8, 6.8, 6.8, 6.8, 6.2, 4.9], "bond_A": [2.061, 2.115, 2.13, 2.131, 2.13, 2.131, 2.131, 2.131, 2.131, 2.13, 2.116, 2.038], "bader_charge_e": [2.58, 2.65, 2.66, 2.66, 2.66, 2.66, 2.66, 2.66, 2.66, 2.65, 2.64, 2.56]}, "spacings_between_them_A": [1.662, 1.88, 1.806, 1.817, 1.806, 1.814, 1.809, 1.809, 1.791, 1.984, 1.443], "their_changes_from_the_crystal's_percent": [-8.3, 3.7, -0.4, 0.2, -0.4, 0.0, -0.2, -0.2, -1.2, 9.4, -20.4], "each_face's_anions_and_any_foreign_ones_inside": {"top": ["3 O on 2 cations at 2.02 Å, -1.28 e", "6 O on 3 cations at 2.12 Å, -1.31 e"], "bottom": ["5 O on 2 cations at 1.99 Å, -1.26 e", "4 O on 3 cations at 2.11 Å, -1.32 e"]}, "cell_A": [[5.015, 0.0, 0.0], [0.0, 14.516, 0.0], [0.0, 0.0, 35.8]], "fractional_positions": {"O": "0.8736 0.9670 0.8047; 0.6778 0.4852 0.7927; 0.4980 0.7266 0.7858; 0.5802 0.2185 0.7828; 0.0837 0.2908 0.7800; 0.9768 0.7485 0.7766; 0.4442 0.9787 0.7748; 0.1020 0.5849 0.7548; 0.0536 0.0977 0.7517; 0.4572 0.3562 0.7319; 0.4439 0.8458 0.7301; 0.9220 0.9028 0.7299; 0.5503 0.6066 0.7286; 0.9328 0.4080 0.7273; 0.5235 0.1071 0.7272; 0.9299 0.2296 0.7031; 0.9342 0.7227 0.7009; 0.5390 0.9761 0.6805; 0.5493 0.4797 0.6785; 0.4593 0.2384 0.6778; 0.0617 0.0377 0.6775; 0.0761 0.5382 0.6772; 0.4643 0.7327 0.6762; 0.0694 0.8564 0.6518; 0.0755 0.3585 0.6512; 0.4562 0.1074 0.6301; 0.9233 0.1710 0.6280; 0.4544 0.6067 0.6279; 0.5378 0.8642 0.6264; 0.9269 0.6671 0.6264; 0.5428 0.3642 0.6258; 0.9255 0.9870 0.6010; 0.9255 0.4864 0.6001; 0.5405 0.2361 0.5786; 0.5411 0.7365 0.5784; 0.0755 0.2990 0.5769; 0.0715 0.7986 0.5768; 0.4576 0.9947 0.5761; 0.4586 0.4925 0.5749; 0.0736 0.1170 0.5509; 0.0727 0.6156 0.5496; 0.4562 0.8667 0.5282; 0.4581 0.3650 0.5273; 0.9248 0.9293 0.5265; 0.9257 0.4274 0.5255; 0.5415 0.1237 0.5250; 0.5392 0.6224 0.5249; 0.9243 0.7459 0.5000; 0.9227 0.2463 0.4999; 0.5410 0.9968 0.4774; 0.5411 0.4942 0.4769; 0.0747 0.0604 0.4760; 0.4567 0.7522 0.4751; 0.0719 0.5565 0.4750; 0.4554 0.2526 0.4737; 0.0713 0.8764 0.4500; 0.0754 0.3745 0.4484; 0.4570 0.6241 0.4270; 0.4576 0.1265 0.4257; 0.9221 0.6879 0.4256; 0.5373 0.8820 0.4254; 0.9249 0.1899 0.4246; 0.5443 0.3811 0.4226; 0.9171 0.0066 0.4004; 0.9291 0.5046 0.3977; 0.5386 0.7551 0.3776; 0.0717 0.8192 0.3759; 0.4470 0.0099 0.3742; 0.5542 0.2544 0.3738; 0.4622 0.5111 0.3733; 0.0826 0.3190 0.3721; 0.0830 0.6365 0.3515; 0.0828 0.1392 0.3486; 0.4547 0.8847 0.3276; 0.9152 0.9530 0.3267; 0.4679 0.3843 0.3230; 0.5423 0.6440 0.3230; 0.5579 0.1293 0.3220; 0.9223 0.4523 0.3216; 0.9136 0.7646 0.3020; 0.0398 0.2968 0.2855; 0.0717 0.5924 0.2764; 0.0793 0.0916 0.2761; 0.5249 0.5183 0.2754; 0.5204 0.2536 0.2754; 0.4511 0.7761 0.2731; 0.5207 0.0009 0.2689; 0.0802 0.9005 0.2554; 0.9246 0.4534 0.2324; 0.4226 0.3901 0.2276; 0.8775 0.7361 0.2268; 0.8648 0.2420 0.2219; 0.4140 0.6472 0.2207; 0.3814 0.1426 0.2181; 0.8612 0.0470 0.2117; 0.3370 0.8930 0.1953", "Hf": "0.7151 0.0829 0.7791; 0.7474 0.6185 0.7771; 0.7191 0.8625 0.7766; 0.7463 0.3537 0.7740; 0.2599 0.2225 0.7375; 0.2551 0.7206 0.7369; 0.2585 0.9839 0.7250; 0.2635 0.4858 0.7217; 0.7269 0.8449 0.6818; 0.7345 0.3470 0.6808; 0.7284 0.1168 0.6757; 0.7310 0.6166 0.6728; 0.2652 0.9771 0.6313; 0.2704 0.4761 0.6290; 0.2688 0.2440 0.6247; 0.2671 0.7443 0.6242; 0.7315 0.1070 0.5805; 0.7301 0.6059 0.5792; 0.7308 0.8744 0.5738; 0.7330 0.3722 0.5728; 0.2666 0.7362 0.5298; 0.2672 0.2358 0.5293; 0.2673 0.0044 0.5232; 0.2661 0.5019 0.5222; 0.7298 0.8661 0.4797; 0.7314 0.3642 0.4780; 0.7310 0.6320 0.4725; 0.7306 0.1338 0.4716; 0.2660 0.9965 0.4288; 0.2693 0.4934 0.4280; 0.2635 0.7622 0.4229; 0.2685 0.2619 0.4200; 0.7300 0.6256 0.3783; 0.7322 0.1221 0.3763; 0.7256 0.8927 0.3736; 0.7398 0.3923 0.3693; 0.2645 0.7547 0.3295; 0.2966 0.2485 0.3261; 0.2632 0.5237 0.3229; 0.2726 0.0239 0.3189; 0.7415 0.8849 0.2827; 0.7242 0.3840 0.2723; 0.7161 0.6584 0.2683; 0.7295 0.1321 0.2524; 0.2338 0.2673 0.2339; 0.2597 0.5213 0.2329; 0.2388 0.7844 0.2246; 0.2207 0.0094 0.2230"}}, "notes_on_the_results": {"doubts": ["The bare film that its change counts from is only metastable, 0.42 J/m² over one that has left the phase, in r²SCAN+rVV10."]}, "run_times": ["a crystal's r²SCAN+rVV10 relaxation in VASP, with steps from PET-MAD (12 atoms): 430 s on 8 vCPUs (AMD EPYC).", "a search of the faces with the learned potential PET-MAD, 5 runs (72 to 144 atoms): 384 to 843 s each on 16 vCPUs (AMD EPYC, Intel Xeon).", "a film's r²SCAN+rVV10 relaxation in VASP, with steps from PET-MAD, 9 runs (144 atoms): 1,764 to 3,609 s each on 32 vCPUs (AMD EPYC, Intel Xeon).", "relaxations with the learned potential PET-MAD, 8 runs (72 to 144 atoms): 57 to 187 s each on 8 vCPUs (AMD EPYC, Intel Xeon).", "a film's single points in VASP, in r²SCAN+rVV10, r²SCAN, PBEsol and the LDA, with Bader's charges by critic2 (144 atoms): 5,330 s on 32 vCPUs (AMD EPYC).", "a film's one-shot HSE06 single point in VASP, after one in r²SCAN+rVV10 (144 atoms): 2,668 s on 32 vCPUs (AMD EPYC).", "a crystal's single points in VASP, in r²SCAN+rVV10, r²SCAN, PBEsol and the LDA, with Bader's charges by critic2, 2 runs (12 to 24 atoms): 176 to 234 s each on 16 vCPUs (AMD EPYC).", "a crystal's one-shot HSE06 single point in VASP, after one in r²SCAN+rVV10 (24 atoms): 243 s on 16 vCPUs (AMD EPYC).", "a crystal's single points in VASP, in r²SCAN+rVV10, r²SCAN, PBEsol and the LDA, with Bader's charges by critic2, 2 runs (12 atoms): 183 to 257 s each on 8 vCPUs (AMD EPYC).", "a crystal's one-shot HSE06 single point in VASP, after one in r²SCAN+rVV10, 3 runs (12 atoms): 124 to 227 s each on 8 vCPUs (AMD EPYC).", "a crystal's r²SCAN+rVV10 relaxation in VASP, with steps from PET-MAD (12 atoms): 473 s on 16 vCPUs (AMD EPYC).", "a film's r²SCAN+rVV10 relaxation in VASP, with steps from PET-MAD, 14 runs (72 atoms): 762 to 8,532 s each on 16 vCPUs (AMD EPYC, Intel Xeon).", "a film's single points in VASP, in r²SCAN+rVV10, r²SCAN, PBEsol and the LDA, with Bader's charges by critic2 (72 atoms): 1,744 s on 16 vCPUs (Intel Xeon).", "a film's r²SCAN+rVV10 single point in VASP, as a triplet (72 atoms): 2,502 s on 16 vCPUs (AMD EPYC).", "a film's one-shot HSE06 single point in VASP, after one in r²SCAN+rVV10 (72 atoms): 1,562 s on 16 vCPUs (AMD EPYC)."]}